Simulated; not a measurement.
{"formula": "KLi6TaO6", "space_group": "R-3m", "property": "elastic stiffness", "method": {"name": "r²SCAN, from the stresses under strains of about 1% with the atoms relaxed, at 0 K", "program": "dft", "known_error": "In our tests of r²SCAN on semiconductors and insulators without moments, the bulk modulus was typically 6% from the measured one (167 crystals), and the shear modulus 4%, mostly too high (57)."}, "notes": ["The constants are the independent ones, in Voigt's notation, with x along a and y in the plane of a and b.", "The first three moduli are a polycrystal's, as Hill's means of Reuss's and Voigt's bounds, and they give the sound speeds and the Debye temperature. The hydrostatic bulk modulus is a single crystal's, in the limit of zero pressure. The minimum conductivity is Cahill's estimate of what vibrations alone would carry in the same solid fully disordered, at high temperature, and isn't the crystal's.", "An elastically stable crystal can still have unstable vibrations.", "The values leave out spin–orbit coupling.", "The remaining notes are on the crystal's structure and ground state.", "In a wide-gap oxide of Ti, V, Nb, Ta, Mo or W, the gap in r²SCAN is typically 0 to 15% below the measured edge of absorption, by our tests."], "structure": {"cell": {"a": 8.191, "c": 7.188}, "sites": [["K", "3a", 0, 0, 0], ["Li", "18g", 0.3441, 0, 0.5], ["Ta", "3b", 0, 0, 0.5], ["O", "18h", 0.1187, 0.8813, 0.6531]], "relaxed_in": "r²SCAN", "starting_structure": "a calculated one from the Materials Project"}, "values": {"bulk_modulus_GPa": 103, "shear_modulus_GPa": 54.5, "young_modulus_GPa": 139, "poisson_ratio": 0.27, "elastically_stable": true, "elastic_constants_GPa": {"C11": 176, "C12": 75.2, "C13": 50.7, "C33": 223, "C44": 60.0, "C14": 24.4}, "density_g_per_cm3": 4.27, "hydrostatic_bulk_modulus_GPa": 103, "bulk_modulus_bounds_GPa": [103, 103], "shear_modulus_bounds_GPa": [48.5, 60.6], "universal_anisotropy_index": 1.3, "bulk_over_shear_modulus": 1.89, "young_moduli_along_x_y_z_GPa": [119, 119, 202], "linear_compressibilities_along_x_y_z_per_TPa": [3.39, 3.39, 2.95], "longitudinal_sound_speed_km_per_s": 6.42, "transverse_sound_speed_km_per_s": 3.57, "mean_sound_speed_km_per_s": 3.98, "debye_temperature_K": 551, "minimum_lattice_thermal_conductivity_W_per_m_K": 1.6}, "ground_state": {"method": "r²SCAN", "program": "dft", "energy_above_hull_meV_per_atom": 0, "magnetic_order": "none"}, "run_times": {"this_property": ["r²SCAN relaxation in a fixed cell for the elastic constants, 4 runs (14 atoms, 144 k-points): from 10 s (5 steps) to 15 s (4 steps) on 16 vCPUs (AMD EPYC), summing to 45 s.", "r²SCAN relaxation in a fixed cell for the elastic constants (14 atoms, 144 k-points, 1 step): 7 s on 4 vCPUs (AMD EPYC).", "Together these used 12 vCPU-minutes."]}}